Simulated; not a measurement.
{"reaction": "[Ta(C₆H₅O₇)(OH)₃]⁻ ⇌ [TaO(C₆H₅O₇)(OH)₂]²⁻ + H⁺", "what": "Loss of a proton from Ta(V) with 1 × citrate, at a net charge of −1", "ligand": {"name": "citrate", "as_a_neutral_molecule": "C₆H₈O₇", "SMILES_without_its_movable_protons,_and_with_its_donors_numbered": "[O-:1]C(CC([O-:4])=[O:5])(CC([O-:6])=[O:7])C([O-:2])=[O:3]"}, "about": "An equilibrium in water at 25 °C and infinite dilution, of the sort that decides what wet etches, cleans and polishes dissolve and keep in solution. A complex here has one central atom, and is given in its lowest form found, with whatever number of bound waters that has. Ions and ligands are crossed to fill series, so many of these species would really precipitate, polymerise or react further, or form too slowly to be seen, and none of that is considered.", "series": ["Loss of a proton from M(V) with 1 × citrate, at a net charge of −1", "Loss of a proton from Ta(V) with 1 × L, at a net charge of −1", "Loss of a proton from Ta(V) with n × citrate, at a net charge of −1", "Loss of a proton from Ta(V) with 1 × citrate, at a net charge of q"], "method": {"solvent": "There are two models of the water, both inside a continuum. The fuller one gives each solute 12 explicit outer waters, beyond any that are bound to its centre. The other has no outer waters. The continuum has no hydrogen bonds, and hydrates small or highly charged ions too weakly, so without outer waters a reaction that neutralises charge is often too favourable by many powers of ten.", "structures": "The learned potential OrbMol-v2, with a cheap continuum and corrections from DFT, searched the number of bound waters, the donors, the protons' places, the shape and the conformation. The lowest forms were then relaxed in B3LYP-D4 by PySCF, in C-PCM water with SMD's radii, with def2-SVP on H to F, def2-TZVP on heavier atoms (less the main groups' f functions), and diffuse functions on N, chalcogens and halogens. They were ranked by their free energy in ωB97M-V, the main method, less 8 kJ/mol for each bound water, which is our estimate of its gain from outer waters. The lowest was given outer waters, as were any close second and any likely form with one or two more bound waters, which may last only among outer ones. The lowest of those was then taken, by that method and the potential's vibrations, or by DFT's own where those were in doubt. It's used in every method. The model with no outer waters uses the form from which that cluster was begun, which needn't be its own lowest. Except under its clusters, a species is described below as it is with no outer waters.", "outer_waters": "The learned potential searched about 250 arrangements of the outer waters on that form, and B3LYP-D4 relaxed the whole of the likeliest cluster in which the solute keeps its protons and ligands. Its vibrations are from one-sided differences of DFT's forces, less the potential's estimate of their anharmonic error. A solute X has the chemical potential of X(H₂O)₁₂, less that of (H₂O)₁₂ at a twelfth of the liquid's concentration. One minimum so stands for the liquid's many arrangements. Bound waters may come off as it relaxes, which leaves more than 12 outer ones, and those further ones are subtracted at water's own chemical potential. The solute's conformation isn't searched again among the waters, so it may keep an inner hydrogen bond that they would really open. A free ligand, or an ion with only water's ligands, usually has the mean of two or three independent searches. Any CCSD(T) value with outer waters is ωB97M-V's, plus what CCSD(T) changes in the reaction without them, in which each proton is for this counted as H₃O⁺ less H₂O. There is none if a species has another form among the waters.", "free_energies": "All methods share the terms for nuclear motion: a rigid rotor with B3LYP-D4's unscaled harmonic vibrations, from differences of its forces, with Grimme's free-rotor entropy for modes under about 100 cm⁻¹. Small imaginary wavenumbers, which waters' nearly free turns often give, count as real. The terms include the spin's multiplicity and the symmetry number, which for a complex and its clusters is that of its donors on the nearest ideal polyhedron, halved if it's chiral and its ligand isn't. A linear complex has the whole molecule's, if that is larger. Other forms, conformers and orbital degeneracy aren't counted. Solutes are at 1 mol/L, and water is the pure liquid.", "stand_ins": "So it searched again, with a closed-shell element standing in for the centre, for the forms and outer waters of [Ta(C₆H₅O₇)(OH)₃]⁻, and for the forms and outer waters of [TaO(C₆H₅O₇)(OH)₂]²⁻. DFT relaxed both results with the real element, and the second was taken if it was clearly lower or a new form.", "energies": "Final energies are single points by PySCF, in the def2-TZVPD basis with density fitting, in SMD's continuum of water at 25 °C, with SMD18's radii for Br and I and at least 2 Å for each metal. Elements past Kr have def2's scalar-relativistic core potentials, and there is no other relativity, no spin–orbit coupling and no counterpoise correction. The second continuum is C-PCM, with 1.2 times the van der Waals radii (1.32 Å for H, and at least 2.4 Å for metals) and no surface tensions. The values in a vacuum are on the same structures. There most ions with two or more negative charges don't bind their last electrons, which only the basis holds in.", "water": "With outer waters, a water molecule's chemical potential is the step from (H₂O)₁₂ to (H₂O)₁₃, by the means of about 16 searches of each. Without them, it's that of one molecule in the continuum, at 55.34 mol/L.", "protons": "With outer waters, the proton's chemical potential is calculated, as the step from (H₂O)₁₂ to H⁺(H₂O)₁₂. Without them it isn't calculated: its hydration free energy is −1112.5 kJ/mol, which Tissandier and colleagues derived from measurements (as given by Kelly, Cramer and Truhlar, J. Phys. Chem. B 111, 408).", "properties": "Charges, spins and Wiberg's bond orders are of ωB97M-V's orbitals in SMD, in intrinsic atomic orbitals that are built on the free atoms' Hartree–Fock orbitals. The frontier levels are that calculation's too, where the lowest empty one is often a diffuse state, and the dipole is about the centre of mass.", "tests": "Of 464 species that were searched again with twice the starts, 13 came out over 14 kJ/mol lower with outer waters, which is 2.5 powers of ten in a constant, and 13 as much higher. The largest fall was 25 kJ/mol. Of 925 searches of outer waters on ions that had several, 1 ended over 25 kJ/mol above their middle one, or the lower of two. Such a stray is left out, but wouldn't be noticed in a complex with a ligand, which nearly always has only one. In 189 reactions with no outer waters, ωB97M-V/def2-QZVPPD was 2.9 kJ/mol from the main method on average (4.2% of their free energies' mean size). In 189 reactions with no outer waters, ωB97M-V by Psi4 was 0.9 kJ/mol from the main method on average (1.3% of their free energies' mean size).", "runs": "The runs below include those on rival forms, whose warnings needn't apply to the forms that are used."}, "results": [{"model": "with 12 outer waters", "equation": "[Ta(C₆H₅O₇)(OH)₃]⁻ ⇌ [TaO(C₆H₅O₇)(OH)₂]²⁻ + H⁺", "known_error": "Against 183 pKa values of complexes and oxoacids that were measured, or follow from measured constants, ωB97M-V's values with 12 outer waters were 1.6 powers of ten off on average (26% of their mean size), with a mean error of −0.3. The other methods' average misses were: PBE0-D3(BJ) 2.2, r²SCAN-D4 2.6, CCSD(T) 2.1 (on 81). Between like-charged cases that differ only in the ion or the ligand, the 1548 changes were off by 55% of their measured mean size, and 90% of the 1221 of a power of ten or more had the right sign. Within one oxidation state, the 563 changes were off by 80% of their measured mean size, and 85% of the 362 of a power of ten or more had the right sign. The check of ωB97M-V, whose marks were 2 powers of ten, 50% and 85%, was missed. For the 29 with this case's charges, the mean error was +0.0, with a standard deviation of 1.6. For the 13 with this ligand, the mean error was −0.9, with a standard deviation of 1.4. Too few have this ion to give an error for those.", "scatter": "Independent searches of one solute's outer waters scatter by about 6 kJ/mol, which here is a standard deviation of about 1.4 in the value.", "pKa": {"ωB97M-V": 6.2, "PBE0-D3(BJ)": 5.8, "r²SCAN-D4": 5.8}, "agreement": "The 3 methods agree in sign, and span 0.4, or 6% of ωB97M-V's value. They share the structures and the model of the water, whose errors aren't in that spread."}, {"model": "with no outer waters", "equation": "[Ta(C₆H₅O₇)(OH)₃]⁻ ⇌ [TaO(C₆H₅O₇)(OH)₂]²⁻ + H⁺", "known_error": "Against 184 pKa values of complexes and oxoacids that were measured, or follow from measured constants, ωB97M-V's values with no outer waters were 3.7 powers of ten off on average (61% of their mean size), with a mean error of −1.6. The other methods' average misses were: PBE0-D3(BJ) 3.7, r²SCAN-D4 3.6, LC-ωPBE-D3(BJ) 3.8, CCSD(T) 4.3 (on 98). Between like-charged cases that differ only in the ion or the ligand, the 1583 changes were off by 91% of their measured mean size, and 87% of the 1256 of a power of ten or more had the right sign. Within one oxidation state, the 564 changes were off by 118% of their measured mean size, and 85% of the 363 of a power of ten or more had the right sign. The check of ωB97M-V, whose marks were 2 powers of ten, 50% and 85%, was missed. For the 29 with this case's charges, the mean error was +2.8, with a standard deviation of 2.9. For the 13 with this ligand, the mean error was −1.4, with a standard deviation of 2.1. Too few have this ion to give an error for those.", "pKa": {"ωB97M-V": 5.3, "PBE0-D3(BJ)": 8.4, "r²SCAN-D4": 7.4, "LC-ωPBE-D3(BJ)": 8.3}, "agreement": "The 4 methods agree in sign, and span 3.1, or 58% of ωB97M-V's value. They share the structures and the model of the water, whose errors aren't in that spread.", "in_another_continuum": {"ωB97M-V in C-PCM": 7.2}}], "free_energy's_parts_kJ_per_mol": {"ωB97M-V energy in a vacuum": 1667.0, "ωB97M-V SMD solvation": -480.3, "the protons' cited hydration": -1112.5, "B3LYP-D4 nuclear motion, with spin and symmetry": -44.1, "total with no outer waters": 30.0, "ωB97M-V change to the model with outer waters": 5.1, "total with 12 outer waters": 35.1}, "species": [{"species": "[Ta(C₆H₅O₇)(OH)₃]⁻", "spin": "singlet", "coordination_number": 6, "shape": "distorted octahedral", "opposite_each_other": ["OH and alcohol O of C₆H₅O₇", "OH and carboxyl O (like atom 2) of C₆H₅O₇", "OH and carboxyl O (like atom 4) of C₆H₅O₇"], "bonds_to_the_centre": [{"donor": "alcohol O of C₆H₅O₇", "B3LYP-D4_lengths_Å": [1.973], "ωB97M-V_bond_orders": [0.77]}, {"donor": "carboxyl O (like atom 4) of C₆H₅O₇", "B3LYP-D4_lengths_Å": [2.122], "ωB97M-V_bond_orders": [0.46]}, {"donor": "carboxyl O (like atom 2) of C₆H₅O₇", "B3LYP-D4_lengths_Å": [2.179], "ωB97M-V_bond_orders": [0.4]}, {"donor": "OH", "B3LYP-D4_lengths_Å": [1.927, 1.931, 1.932], "ωB97M-V_bond_orders": [0.94, 0.92, 0.91]}], "ωB97M-V_charges_e": {"Ta": 1.99, "C₆H₅O₇": -1.85, "OH, on average": -0.38}, "the_ligands'_movable_protons_are_on": {"carboxyl O (like atom 4)": 1}, "most_positive_proton": {"on": "O", "ωB97M-V_charge_e": 0.42, "B3LYP-D4_bond_length_Å": 0.969}, "ωB97M-V_levels_eV": {"highest filled": -10.086, "lowest empty": 0.777}, "ωB97M-V_dipole_D": 9.4, "ωB97M-V_SMD_solvation_energy_kJ_per_mol": -255.4, "B3LYP-D4_zero_point_energy_kJ_per_mol": 411.1, "symmetry_number": 0.5, "searched": {"relaxations by the learned potential": 1848, "constitutions ranked by DFT": 157, "forms that DFT began to relax": 27}, "B3LYP-D4_harmonic_wavenumbers_cm⁻¹": "54 57 74 88 109 119 137 154 176 188 195 207 226 238 240 260 272 298 300 310 328 369 397 447 451 492 510 524 553 562 606 633 633 646 670 697 723 758 824 870 902 923 949 968 986 1080 1126 1150 1214 1274 1313 1330 1337 1362 1394 1408 1418 1488 1632 1650 1742 2840 3061 3062 3126 3146 3810 3813 3821", "B3LYP-D4_atoms_Å": "Ta 0.000 0.000 0.000; O 1.326 0.871 -1.173; C 2.360 1.636 -0.600; C 1.817 3.040 -0.261; C 0.519 3.088 0.540; O -0.150 1.991 0.718; O 0.132 4.172 0.987; C 3.521 1.707 -1.616; C 4.644 2.700 -1.367; O 5.051 3.445 -2.248; O 5.214 2.712 -0.174; C 2.754 0.899 0.705; O 1.851 0.104 1.145; O 3.842 1.097 1.270; H 2.566 3.634 0.283; H 1.621 3.564 -1.211; H 3.082 1.953 -2.590; H 3.980 0.707 -1.697; O -1.631 0.340 -0.978; O 0.324 -1.747 -0.744; O -0.698 -0.609 1.694; H 4.753 2.067 0.462; H -2.095 1.190 -1.008; H 0.857 -1.955 -1.526; H -0.271 -0.574 2.562", "its_clusters_with_outer_waters": [{"hydrogen_bonds_given_to_the_outer_waters": 3, "hydrogen_bonds_taken_from_them": 7, "ωB97M-V_charge_on_them_e": -0.11, "B3LYP-D4_bonds_to_the_centre_Å": {"alcohol O of C₆H₅O₇": [2.028], "carboxyl O (like atom 4) of C₆H₅O₇": [2.158], "carboxyl O (like atom 2) of C₆H₅O₇": [2.175], "OH": [1.905, 1.909, 1.911]}, "ωB97M-V_chemical_potential_less_that_with_no_outer_waters_kJ_per_mol": -15.3}], "the_first_cluster's_B3LYP-D4_atoms_Å": "Ta 0.000 0.000 0.000; O 1.191 1.022 -1.285; C 2.323 1.691 -0.762; C 1.893 3.064 -0.208; C 0.653 3.061 0.672; O 0.024 1.966 0.889; O 0.274 4.145 1.159; C 3.360 1.848 -1.897; C 4.530 2.796 -1.685; O 4.857 3.608 -2.539; O 5.231 2.693 -0.568; C 2.844 0.814 0.399; O 2.008 -0.041 0.834; O 3.981 0.978 0.886; H 2.707 3.531 0.366; H 1.680 3.735 -1.055; H 2.818 2.204 -2.781; H 3.781 0.858 -2.137; O -1.689 0.456 -0.768; O 0.196 -1.707 -0.823; O -0.474 -0.606 1.747; H 4.828 2.010 0.063; H -2.100 1.372 -0.873; H 0.450 -2.067 -1.716; H 0.046 -0.441 2.580; O 0.594 -2.720 -3.259; H 1.108 -3.535 -3.359; H -0.366 -2.964 -3.388; O -2.633 2.842 -1.252; H -2.568 3.436 -0.467; H -1.850 3.041 -1.821; O 3.704 0.198 3.597; H 4.159 -0.644 3.751; H 3.890 0.415 2.657; O 0.961 -0.056 3.956; H 1.938 0.003 3.814; H 0.849 -0.678 4.690; O -0.373 2.916 -2.821; H -0.625 2.392 -3.613; H 0.160 2.285 -2.294; O -2.055 -3.132 -3.335; H -2.304 -2.172 -3.365; H -2.138 -3.360 -2.381; O -2.450 4.438 1.016; H -2.895 3.992 1.752; H -1.486 4.330 1.199; O -2.642 -0.457 -3.256; H -2.313 -0.189 -2.370; H -2.082 0.053 -3.884; O 1.337 -0.130 -3.860; H 1.123 -1.080 -3.722; H 1.330 0.256 -2.957; O -2.020 -3.426 -0.535; H -1.722 -4.278 -0.182; H -1.229 -2.845 -0.497; O -0.888 1.031 -4.820; H -0.035 0.573 -4.579; H -0.885 1.127 -5.784; O 1.616 6.495 0.587; H 1.098 7.190 1.019; H 1.135 5.659 0.795"}, {"species": "[TaO(C₆H₅O₇)(OH)₂]²⁻", "spin": "singlet", "coordination_number": 6, "shape": "distorted octahedral", "opposite_each_other": ["O and carboxyl O (like atom 4) of C₆H₅O₇", "OH and alcohol O of C₆H₅O₇", "OH and carboxyl O (like atom 2) of C₆H₅O₇"], "bonds_to_the_centre": [{"donor": "alcohol O of C₆H₅O₇", "B3LYP-D4_lengths_Å": [2.053], "ωB97M-V_bond_orders": [0.58]}, {"donor": "carboxyl O (like atom 2) of C₆H₅O₇", "B3LYP-D4_lengths_Å": [2.161], "ωB97M-V_bond_orders": [0.42]}, {"donor": "carboxyl O (like atom 4) of C₆H₅O₇", "B3LYP-D4_lengths_Å": [2.286], "ωB97M-V_bond_orders": [0.28]}, {"donor": "O", "B3LYP-D4_lengths_Å": [1.784], "ωB97M-V_bond_orders": [1.64]}, {"donor": "OH", "B3LYP-D4_lengths_Å": [1.973, 1.976], "ωB97M-V_bond_orders": [0.81, 0.8]}], "ωB97M-V_charges_e": {"Ta": 1.87, "C₆H₅O₇": -2.1, "OH, on average": -0.46, "O": -0.84}, "the_ligands'_movable_protons_are_on": {"carboxyl O (like atom 4)": 1}, "most_positive_proton": {"on": "O", "ωB97M-V_charge_e": 0.398, "B3LYP-D4_bond_length_Å": 0.969}, "ωB97M-V_levels_eV": {"highest filled": -9.667, "lowest empty": 0.87}, "ωB97M-V_dipole_D": 6.85, "ωB97M-V_SMD_solvation_energy_kJ_per_mol": -735.8, "B3LYP-D4_zero_point_energy_kJ_per_mol": 384.2, "symmetry_number": 0.5, "searched": {"relaxations by the learned potential": 616, "constitutions ranked by DFT": 63, "forms that DFT began to relax": 18}, "other_forms": [{"form": "[Ta(C₆H₄O₇)(OH)₃(H₂O)]²⁻", "spin": "singlet", "shape": "pentagonal bipyramidal", "donors": {"alcohol O of C₆H₄O₇": 1, "carboxyl O (like atom 4) of C₆H₄O₇": 1, "carboxyl O (like atom 2) of C₆H₄O₇": 1, "OH": 3, "H₂O": 1}, "free_energy_above_it_with_no_outer_waters_kJ_per_mol": {"ωB97M-V": 27.8, "PBE0-D3(BJ)": 35.0, "r²SCAN-D4": 22.8, "LC-ωPBE-D3(BJ)": 34.9}}, {"form": "[Ta(C₆H₅O₇)(OH)₄]²⁻", "spin": "singlet", "shape": "octahedral", "donors": {"alcohol O of C₆H₅O₇": 1, "carboxyl O (like atom 2) of C₆H₅O₇": 1, "OH": 4}, "the_ligands'_movable_protons_are_on": {"carboxyl O (like atom 4)": 1}, "free_energy_above_it_with_no_outer_waters_kJ_per_mol": {"ωB97M-V": 28.4, "PBE0-D3(BJ)": 30.2, "r²SCAN-D4": 24.0, "LC-ωPBE-D3(BJ)": 31.7}}], "B3LYP-D4_harmonic_wavenumbers_cm⁻¹": "50 54 73 77 97 100 129 149 170 191 197 222 232 234 247 270 282 318 324 328 336 407 433 517 546 548 559 574 587 616 632 655 681 717 735 826 848 867 904 916 941 946 956 1071 1094 1170 1200 1268 1296 1318 1341 1368 1386 1398 1418 1466 1600 1672 1745 2934 3056 3058 3119 3156 3802 3810", "B3LYP-D4_atoms_Å": "Ta 0.000 0.000 0.000; O 1.892 -0.144 -0.782; C 2.866 -0.822 -0.012; C 4.271 -0.314 -0.387; C 4.442 1.192 -0.351; O 3.389 1.913 -0.716; O 5.493 1.738 -0.049; C 2.786 -2.338 -0.262; C 1.423 -2.994 -0.036; O 0.396 -2.248 0.134; O 1.367 -4.239 -0.046; C 2.552 -0.531 1.483; O 1.356 -0.084 1.681; O 3.378 -0.740 2.373; H 4.478 -0.623 -1.426; H 5.034 -0.772 0.253; H 3.058 -2.523 -1.315; H 3.531 -2.864 0.353; O -1.417 -0.424 1.310; O -0.882 -0.468 -1.702; O -0.217 1.768 -0.088; H -1.425 -1.306 1.711; H -0.854 -1.397 -1.976; H 2.616 1.277 -0.872", "its_clusters_with_outer_waters": [{"hydrogen_bonds_given_to_the_outer_waters": 1, "hydrogen_bonds_taken_from_them": 9, "ωB97M-V_charge_on_them_e": -0.49, "B3LYP-D4_bonds_to_the_centre_Å": {"alcohol O of C₆H₅O₇": [2.036], "carboxyl O (like atom 2) of C₆H₅O₇": [2.166], "carboxyl O (like atom 4) of C₆H₅O₇": [2.25], "O": [1.806], "OH": [1.95, 1.976]}, "ωB97M-V_chemical_potential_less_that_with_no_outer_waters_kJ_per_mol": -17.3}], "the_first_cluster's_B3LYP-D4_atoms_Å": "Ta 0.000 0.000 0.000; O 1.699 0.117 -1.115; C 2.890 -0.406 -0.555; C 4.109 0.307 -1.167; C 4.059 1.819 -1.109; O 2.880 2.380 -1.315; O 5.050 2.517 -0.929; C 2.978 -1.917 -0.842; C 1.679 -2.676 -0.615; O 0.746 -2.122 0.057; O 1.555 -3.822 -1.107; C 2.828 -0.147 0.979; O 1.644 0.164 1.401; O 3.824 -0.242 1.693; H 4.155 0.044 -2.238; H 5.037 -0.041 -0.698; H 3.274 -2.065 -1.891; H 3.760 -2.385 -0.222; O -1.049 -0.601 1.564; O -1.123 -0.611 -1.472; O -0.457 1.747 -0.008; H -0.855 -1.462 1.963; H -1.079 -1.540 -1.811; H 2.186 1.650 -1.357; O -1.689 1.332 3.439; H -1.489 0.568 2.849; H -2.115 1.965 2.818; O -0.176 6.131 0.980; H 0.411 6.624 0.388; H 0.275 5.256 1.119; O -3.066 1.155 -2.335; H -2.550 1.994 -2.321; H -2.402 0.472 -2.078; O -1.361 3.364 -2.042; H -1.790 4.077 -1.517; H -0.931 2.806 -1.351; O 7.375 1.395 0.162; H 6.553 1.763 -0.231; H 7.094 1.044 1.020; O 0.986 3.703 1.271; H 0.482 3.047 0.733; H 1.049 3.257 2.146; O -2.505 5.180 -0.221; H -1.700 5.599 0.164; H -2.655 4.396 0.358; O 3.524 -4.950 -2.650; H 2.820 -4.544 -2.088; H 3.251 -5.873 -2.758; O 1.031 1.982 3.492; H 0.061 1.813 3.554; H 1.343 1.288 2.875; O -2.646 2.824 1.260; H -1.855 2.449 0.803; H -3.399 2.324 0.862; O -0.984 -3.231 -2.335; H -0.153 -3.583 -1.950; H -0.872 -3.323 -3.294; O -4.570 1.348 -0.067; H -5.383 1.831 -0.280; H -4.078 1.275 -0.927"}], "run_times": ["a search by a learned potential (OrbMol-v2, with a cheap continuum), with single points by B3LYP-D4 in C-PCM water in PySCF (31 atoms): 522 s on 16 vCPUs (Intel Xeon).", "relaxation of the likeliest forms by B3LYP-D4 in C-PCM water, in PySCF, 6 runs (27 to 31 atoms): 641 to 1,096 s each on 16 vCPUs (AMD EPYC, Intel Xeon).", "a search by a learned potential (OrbMol-v2, with a cheap continuum), with single points and forces by B3LYP-D4 in C-PCM water in PySCF, 3 runs (31 to 34 atoms): 1,118 to 1,321 s each on 16 vCPUs (AMD EPYC).", "a search by a learned potential (OrbMol-v2, with a cheap continuum and a closed-shell stand-in for the centre), with single points by B3LYP-D4 in C-PCM water in PySCF (31 atoms): 589 s on 16 vCPUs (AMD EPYC).", "a search by a learned potential (OrbMol-v2, with a cheap continuum and a closed-shell stand-in for the centre), with single points and forces by B3LYP-D4 in C-PCM water in PySCF, 3 runs (31 to 34 atoms): 934 to 1,529 s each on 16 vCPUs (AMD EPYC, Intel Xeon).", "a search by a learned potential (OrbMol-v2, with a cheap continuum), with single points by B3LYP-D4 in C-PCM water in PySCF (3 atoms): 18 s on 8 vCPUs (AMD EPYC).", "relaxation of the likeliest forms by B3LYP-D4 in C-PCM water, in PySCF (3 atoms): 17 s on 4 vCPUs (AMD EPYC).", "vibrations by B3LYP-D4 in C-PCM water, in PySCF (3 atoms): 5 s on 4 vCPUs (AMD EPYC).", "def2-TZVPD single points in PySCF, in four functionals in SMD water, and in ωB97M-V also in C-PCM and a vacuum (3 atoms): 11 s on 4 vCPUs (AMD EPYC).", "def2-TZVPD single points in PySCF, in four functionals in SMD water, and in ωB97M-V also in C-PCM and a vacuum, 11 runs (24 to 28 atoms): 698 to 1,227 s each on 8 vCPUs (AMD EPYC, Intel Xeon).", "vibrations by B3LYP-D4 in C-PCM water, in PySCF, 4 runs (24 to 27 atoms): 1,184 to 1,878 s each on 16 vCPUs (AMD EPYC, Intel Xeon).", "a search for forms with more bound waters by a learned potential (OrbMol-v2, with a cheap continuum), with single points by B3LYP-D4 in C-PCM water in PySCF, 2 runs (27 to 28 atoms): 90 to 113 s each on 8 vCPUs (Intel Xeon).", "a search of outer waters by a learned potential (OrbMol-v2, with a cheap continuum), 2 runs (60 to 61 atoms): 864 to 1,153 s each on 32 vCPUs (AMD EPYC, Intel Xeon).", "relaxation with outer waters by B3LYP-D4 in C-PCM water, in PySCF, 4 runs (60 to 61 atoms): 1,031 to 1,629 s each on 32 vCPUs (AMD EPYC, Intel Xeon).", "a search of outer waters by a learned potential (OrbMol-v2, with a cheap continuum), with a closed-shell stand-in for the centre, 2 runs (60 to 61 atoms): 1,520 to 1,838 s each on 32 vCPUs (AMD EPYC).", "vibrations with outer waters by B3LYP-D4 in C-PCM water, in PySCF, 8 runs (60 to 61 atoms): 2,643 to 4,738 s each on 32 vCPUs (AMD EPYC, Intel Xeon).", "def2-TZVPD single points in PySCF, in three functionals in SMD water, 2 runs (60 to 61 atoms): 1,044 to 1,497 s each on 32 vCPUs (AMD EPYC)."]}